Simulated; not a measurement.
{"formula": "Ca2Ge0.75Si0.25O4", "space_group": "Pnma", "property": "random alloy", "of": {"alloy": "Ca2Ge1-xSixO4", "x": 0.25}, "method": {"name": "r²SCAN on a special quasirandom cell of 112 atoms, at 0 K and without the entropy of mixing; the gap is HSE06's without spin–orbit coupling, self-consistent on one k-point, plus what a dense mesh adds in the end members, and with degenerate band edges averaged", "program": "The DFT code, and icet 4.0 for the arrangement", "known_error": "In our tests on crystals other than halides to which it gave 4 to 6 eV, HSE06 missed 14 measured band gaps by 0.4 eV on average, nearly always too narrow, and 28 edges of absorption by as much, either way."}, "notes": ["In our tests two codes' mixing energies differed by up to 1.3 meV per atom, which here would be 0.05 eV in the interaction parameter.", "The cell holds only 4 Si atoms, so it is a rough stand-in for a random alloy, above all for the bowing.", "The distances are means over each shared site's 4 nearest atoms.", "Coordinates of k are in the reciprocal axes of the conventional cell."], "structure": {"cell": {"a": 11.345, "b": 6.769, "c": 5.197}, "sites": [["Ca", "4a", 0, 0, 0], ["Ca", "4c", 0.2201, 0.25, 0.4918], [{"Ge": 0.75, "Si": 0.25}, "4c", 0.4039, 0.25, 0.9294], ["O", "4c", 0.0445, 0.25, 0.7101], ["O", "4c", 0.4073, 0.25, 0.2593], ["O", "8d", 0.1633, 0.5467, 0.2868]], "relaxed_in": "r²SCAN", "starting_structure": "one between the relaxed Ca2GeO4 and Ca2SiO4, both begun in the structure of Ca2GeO4, which is a measured one from the Crystallography Open Database"}, "values": {"band_gap_eV": 5.52, "band_gap_with_spin_orbit_eV": 5.52, "gap_type": "indirect", "valence_top_at": "zone-boundary point k = (0, 0, 0.5)", "conduction_bottom_at": "Γ", "least_direct_gap_eV": 5.7, "bowing_at_this_x_eV": 0.34, "end_members_gaps_in_this_structure_eV": {"Ca2GeO4": 5.46, "Ca2SiO4": 5.94}, "mixing_energy_meV_per_atom": 1.2, "interaction_parameter_eV_per_shared_site": 0.045, "formation_energy_eV_per_atom": -2.933, "density_g_per_cm3": 3.42, "volume_Å3_per_atom": 14.25, "volume_above_vegards_law_percent": 0.0, "mean_nearest_neighbour_distances_Å": {"Ge–O": 1.77, "Si–O": 1.65}}, "ground_state": {"method": "r²SCAN", "program": "dft", "energy_above_hull_meV_per_atom": 1}, "notes_on_the_results": {"notes": ["The structure is the supercell's average, in Ca2GeO4's symmetry, and the atoms lie up to 0.11 Å from its sites. A learned potential took the relaxation's first steps, and DFT finished it.", "The formation energy is relative to fcc Ca, diamond Ge, diamond Si and O₂ molecules."]}, "run_times": {"this_property": ["r²SCAN single point, 2 runs (28 atoms): 15 s (24 k-points, spin-polarised) and 32 s (108 k-points) on 4 vCPUs.", "r²SCAN relaxation (28 atoms, 24 k-points, 4 steps): 16 s on 4 vCPUs (AMD EPYC 9R45).", "r²SCAN single point with band energies, 2 runs (28 atoms, 24 k-points): 6 s (bands at 16 k-points) and 9 s (bands at 52 k-points) on 16 vCPUs (AMD EPYC).", "The learned potential PET-MAD, first guess at the structure, which DFT may not use (28 atoms): 14 s on 4 vCPUs (AMD EPYC).", "r²SCAN single point, 3 runs (28 atoms): from 12 s (24 k-points, spin-polarised) to 26 s (32 k-points) on 4 vCPUs (AMD EPYC), summing to 61 s.", "r²SCAN single point (28 atoms, 108 k-points): 10 s on 16 vCPUs (AMD EPYC).", "r²SCAN relaxation, 2 runs (4 steps): 8 s (28 atoms, 24 k-points) and 63 s (112 atoms, 2×2×2 k-mesh) on 16 vCPUs (AMD EPYC).", "r²SCAN single point with band energies, 3 runs: from 9 s (28 atoms, 24 k-points, bands at 25 k-points) to 30 s (112 atoms, 1 k-point, bands at 3 k-points) on 16 vCPUs (AMD EPYC), summing to 53 s.", "r²SCAN single point with band energies, 2 runs (28 atoms, 4 k-points, bands at 3 k-points): 13 s each on 4 vCPUs (AMD EPYC).", "The learned potential PET-MAD, relaxations of the shaken end members, with the choice of their supercell (112 atoms): 67 s on 4 vCPUs (AMD EPYC).", "HSE06 single point with band energies, 4 runs (28 atoms, bands at 3 k-points): from 23 s (18 k-points) to 37 s (4 k-points) on 16 vCPUs (AMD EPYC), summing to 1.9 min.", "icet and the learned potential PET-MAD, search for a special quasirandom structure, and its relaxation to start DFT from (112 atoms): 45 s on 4 vCPUs (AMD EPYC).", "r²SCAN+SOC single point with band energies, 2 runs (28 atoms, 4 k-points, bands at 3 k-points): 13 to 15 s each on 16 vCPUs (AMD EPYC).", "HSE06 single point with unfolded bands (112 atoms, 1 k-point, bands at 3 k-points): 20 min on 16 vCPUs (AMD EPYC).", "Together these used 7.0 vCPU-hours.", "Its runs, timed or not, include those on its pure end members."]}}